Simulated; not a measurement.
{"formula": "Fr3Sn2Br7", "space_group": "I4/mmm", "property": "electric field gradients and quadrupole couplings", "method": {"name": "r²SCAN+rVV10", "program": "dft", "known_error": "In our tests on 74 crystals, 83 quadrupole couplings of various elements lay typically 10% from the measured ones, and within 25% four times in five, though small ones can be far off."}, "notes": ["The gradients are for atoms at rest. Vzz is the tensor's principal value of largest size. A coupling is the size of eQVzz/h, for the isotope's tabulated quadrupole moment Q (Stone, IAEA, INDC(NDS)-0833, 2021). A site's number counts its element's sites in the structure's order.", "Spin–orbit coupling is left out, which can move the gradients at and beside Sn. In our tests it moved some heavy elements' by next to nothing, and Bi's in Bi₂Se₃ by over half.", "We haven't compared a gradient at Fr1 and Fr2 with measurement, so the known error doesn't cover it.", "The remaining notes are on the crystal's structure and ground state.", "Nearly all the compounds of Fr from which the hull is built are copies of like elements' compounds, so a missing competing phase is likelier than usual.", "With spin–orbit coupling a gap in r²SCAN+rVV10 is usually too narrow, so it needn't be nearer the real one than the gap without."], "caution": "The crystal's structure or ground state is in some doubt; see the notes after the results.", "values": {"sites": {"Fr1": {"Vzz_1e21_V_per_m2": 2.7, "asymmetry": 0.0}, "Fr2": {"Vzz_1e21_V_per_m2": -5.45, "asymmetry": 0.0}, "Sn": {"Vzz_1e21_V_per_m2": -0.138, "asymmetry": 0.0}, "Br1": {"Vzz_1e21_V_per_m2": 20.7, "asymmetry": 0.0, "Vzz_axis": "along c (towards a neighbouring Sn)", "isotope": "79Br", "quadrupole_coupling_size_MHz": 155, "highest_NQR_line_MHz": 77.3}, "Br2": {"Vzz_1e21_V_per_m2": 12.7, "asymmetry": 0.0, "Vzz_axis": "along c (towards a neighbouring Sn)", "isotope": "79Br", "quadrupole_coupling_size_MHz": 94.7, "highest_NQR_line_MHz": 47.3}, "Br3": {"Vzz_1e21_V_per_m2": 22.5, "asymmetry": 0.08, "Vzz_axis": "at right angles to c (towards a neighbouring Sn)", "isotope": "79Br", "quadrupole_coupling_size_MHz": 168, "highest_NQR_line_MHz": 83.9}}}, "structure": {"cell": {"a": 5.773, "c": 29.65}, "sites": [["Fr", "2a", 0, 0, 0], ["Fr", "4e", 0, 0, 0.1803], ["Sn", "4e", 0, 0, 0.4007], ["Br", "2b", 0, 0, 0.5], ["Br", "4e", 0, 0, 0.3027], ["Br", "8g", 0, 0.5, 0.0953]], "relaxed_in": "r²SCAN+rVV10", "starting_structure": "a guess, made by putting other elements into another crystal's structure, with its cell estimated from like compounds, by learned potentials and a fit to DFT's volumes"}, "ground_state": {"method": "r²SCAN+rVV10", "program": "dft", "energy_above_hull_meV_per_atom": 5, "magnetic_order": "none"}, "notes_on_the_results": {"notes": ["By Löwdin's projections, Br1's p orbital along the axis of Vzz holds 1.66 electrons, and the two across it 1.93 each on average; Br2's p orbital along the axis of Vzz holds 1.75 electrons, and the two across it 1.93 each on average; Br3's p orbital along the axis of Vzz holds 1.64 electrons, and the two across it 1.93 each on average. These counts move charge from anions to cations, so they compare only between sites with like neighbours, and to about 0.03 electron. In our tests such counts followed large changes of a gradient, but not always those of about 10%.", "The remaining notes are on the crystal's structure and ground state.", "At its size, the gap in r²SCAN+rVV10 is typically 20 to 40% too narrow, by our tests, and can be under half the real one."]}, "run_times": {"this_property": ["r²SCAN+rVV10 single point with electric field gradients (12 atoms, 100 k-points): 71 s on 4 vCPUs (Intel Xeon).", "r²SCAN+rVV10 single point (12 atoms, 100 k-points): 96 s on 4 vCPUs (Intel Xeon).", "Together these used 11 vCPU-minutes."]}}